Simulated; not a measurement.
{"formula": "Eu3GaO6", "space_group": "Cmc2_1", "property": "magnetic ordering temperature, exchange couplings and magnons", "method": {"name": "r²SCAN+U (U = 5.4 eV on Eu) linear response, with a classical Monte Carlo", "program": "The DFT code and UppASD 6.0.2", "known_error": "Our tests had too few crystals with such spins to give its error."}, "notes": ["These values belong to the calculated collinear order, which may well not be the real one, and another order would have others.", "The spins are turned slightly, with all the electrons free to relax, and the energy is mapped on E = −Σ J e·e over pairs of unit vectors, so a positive J favours parallel spins.", "The response is on a k-mesh of 64 points, with 212 empty bands and a smearing of 0.05 eV.", "The Curie–Weiss temperature is much rougher than an ordering temperature, and can have the wrong sign where couplings compete.", "With the same couplings, quantum spins S would have mean-field and Curie–Weiss temperatures (S + 1)/S times as large as these classical ones.", "The model leaves out the spins' dipolar energy, which matters where they order at a few kelvin.", "With a U the couplings and magnons may still be too strong. Classical spins order too low, which can hide that in the temperature.", "An element's sites are numbered as they come in the structure.", "The remaining notes are on the crystal's structure and ground state.", "r²SCAN puts Eu's filled 4f levels too high, which narrows the gap of a compound of divalent Eu or closes it, and its volume can be 5% too small. It also binds trivalent Eu too weakly, by about 0.6 eV for each Eu atom beyond its usual error, in our test against measurement.", "Beside the open 4f shell of trivalent Ce, Eu or Yb, the gap in r²SCAN usually opens at the 4f levels, and was 4 to 8 times too narrow in our tests on five oxides.", "r²SCAN can choose the wrong magnetic order, or give one to a crystal that really has none."], "caution": "Some of these results are doubtful; see the notes after them.", "structure": {"cell": {"a": 9.028, "b": 11.371, "c": 5.489}, "sites": [["Eu", "4a", 0, 0.1053, 0], ["Eu", "8b", 0.1928, 0.3939, 0.0399], ["Ga", "4a", 0, 0.308, 0.5778], ["O", "4a", 0, 0.2859, 0.247], ["O", "4a", 0, 0.4581, 0.7134], ["O", "8b", 0.1542, 0.237, 0.7517], ["O", "8b", 0.1597, 0.0156, 0.2725]], "relaxed_in": "r²SCAN", "starting_structure": "a measured one from the Crystallography Open Database"}, "values": {"curie_temperature_K": null}, "ground_state": {"method": "r²SCAN", "program": "dft", "energy_above_hull_meV_per_atom": 0, "magnetic_order": "ferromagnetic"}, "notes_on_the_results": {"notes": ["None of the figures below is given as a value, since its Eu has the moment of the trivalent ion, whose real orbital moment cancels its spin, so that the real crystal may lack the model's spins on Eu.", "In this calculation it is an insulator. Its spins are Eu1 6.00 and Eu2 6.00 μB, with what they induce around them.", "The chief couplings in meV, each with the first atom's number of such neighbours: Eu2–Eu2 +0.47 (1 at 3.48 Å), +0.40 (2 at 3.65 Å), −0.20 (2 at 4.39 Å); Eu1–Eu1 +0.02 (2 at 3.64 Å); Eu1–Eu2 −0.13 (2 at 3.68 Å), +0.04 (2 at 3.72 Å), −0.18 (2 at 3.75 Å), −0.28 (2 at 4.06 Å).", "All of one atom's couplings add up to: Eu1 −0.97, Eu2 +0.30 meV. The model fades them out between 7 and 14 Å, and each sum is of the faded ones, though the chief couplings are given whole.", "Cooled in UppASD, the model ends in another collinear order, 1.0 meV per spin below this order. In that state the Eu1–Eu2 pairs at 4.06 Å that are parallel in this order have a mean cosine of −1.00, and the Eu2–Eu2 pairs at 4.39 Å that are parallel in this order have a mean cosine of −1.00.", "In a classical Monte Carlo (UppASD) the cooled state orders at 5.5 K, against 7.6 K in mean field. That state isn't the collinear order that was calculated. Couplings from small turns may not hold so far from the calculated order, so they suggest only that turning some spins would lower it. The Curie–Weiss temperature is −0.47 K.", "In our tests this response put near neighbours' couplings up to about 4 meV too far in favour of the order that it started from. With couplings as weak as these, that can decide whether the order is stable, and raise its temperature and its magnons' energies and speeds.", "The remaining notes are on the crystal's structure and ground state.", "Its Eu has a moment of about 6 μB, which marks it as trivalent, or nearly so. The real trivalent ion has no moment in its ground state, since its orbital moment, which is left out here, cancels its spin. r²SCAN also puts its one empty majority-spin 4f level at or just above the Fermi level, which closes any real gap or makes it far too narrow."]}, "run_times": {"this_property": ["r²SCAN+U single point (20 atoms, 54 k-points, spin-polarised, light settings): 43 s on 4 vCPUs (AMD EPYC).", "r²SCAN+U single point with exchange couplings (20 atoms, 64 k-points, spin-polarised): 9.0 min on 16 vCPUs (AMD EPYC).", "UppASD, classical Heisenberg Monte Carlo temperature scan with the model's ground state (6 spins and 712 couplings per cell, supercells of some thousands of spins): 36 s on 16 vCPUs (AMD EPYC).", "Together these used 2.6 vCPU-hours."]}}